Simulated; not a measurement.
{"reaction": "Ru(PhEt)(C4H6) → Ru(PhEt) + butadiene", "what": "Loss of C4H6 from (butadiene)(ethylbenzene)ruthenium as a neutral molecule, in the gas", "ligands": {"PhEt": "ethylbenzene", "C4H6": "butadiene"}, "about": "Each species is calculated as one uncharged molecule in vacuum, in its lowest form found, whatever its form in a real solid, liquid or vapour. Molecules are chosen to fill series, and some have never been made.", "series": ["Loss of L from Ru(PhEt)L as a neutral molecule, in the gas"], "method": {"program": "The DFT code, in Gaussian basis sets, with all electrons and scalar relativity (X2C).", "structures": "Shapes, conformers and spins were searched with the learned potential OrbMol-v2. The lowest few of each spin were then relaxed in PBE0-D3(BJ), which also gave the harmonic vibrations. That used x2c-TZVPPall on C and H, and the energies' basis on other atoms.", "energies": "Single points on those structures, each with a search for lower electronic states, in x2c-TZVPPall (quadruple zeta from K on) with added diffuse functions, and with no counterpoise correction. Open shells are unrestricted, and so is a singlet where that lowers it. Each species has the spin that is lowest in ωB97M-V, which is the main method. ωB97M(2) is a double hybrid. Its second-order term can fail badly for a partly filled d shell, above all in the first row.", "CCSD(T)": "On restricted Hartree–Fock orbitals, in x2c-TZVPPall, plus MP2's change on going to x2c-QZVPPall with added diffuse functions. Hf to Hg instead have cc-pwCVTZ-PP and cc-pwCVQZ-PP, with core potentials. The valence is correlated, with any shells just under it, and the rest is frozen. It isn't extrapolated to a complete basis.", "thermal_terms": "An ideal gas at 1 bar, of rigid rotors with PBE0-D3(BJ)'s unscaled harmonic vibrations. The entropy of modes under about 100 cm⁻¹ is damped by Grimme's formula. Only one conformer counts, so entropies and free energies of floppy molecules are rough. All the methods share these terms, and the spin–orbit shift.", "charges_and_bond_orders": "Intrinsic charges and spin populations come from the DFT code's own form of intrinsic atomic orbitals, and bond orders are Wiberg–Mayer indices in similar orbitals.", "spin_orbit_coupling": "Its shift is that of self-consistent two-component PBE0, in a triple-zeta basis with spin–orbit core potentials on heavy atoms. A light degenerate radical has its first-order lowering instead, and a free F, Cl or Br atom has its hydride's shift plus that lowering (an atom's from the DFT code's built-in PBE atom)."}, "check_against_measurements": "This reaction counts as unchecked, as the check had too few cases like it. On 25 measured binding enthalpies of neutral ligands (mostly CO on transition metals, and amines and ethers on group 13), ωB97M-V is off by a mean of 13 kJ/mol (12%), and misses the marks that were set beforehand.", "check_of_the_search": "Of 139 random reactions that were searched again, with 2.5 times the effort and other random starts, 0 of 263 species and 2 of 32 saddles came out over 4 kJ/mol lower. The largest fall in a barrier was 41 kJ/mol (13%). The reaction enthalpies moved by a mean of 0.1 kJ/mol (0.04%). That leaves out 1 whose repeat hadn't ended.", "doubts": ["Some of these results are doubtful; see the notes after them."], "products_less_reactants": {"enthalpy_at_298_K_kJ_per_mol": {"ωB97M-V": 338.7, "PBE0-D3(BJ)": 347.7, "r²SCAN-D4": 360.8, "ωB97M(2)": 399.3, "CCSD(T)": 375.2}, "agreement": "The 5 values agree on its sign. They span 61 kJ/mol, or 18% of ωB97M-V's.", "its_parts_kJ_per_mol": {"ωB97M-V electronic energy": 345.7, "spin–orbit shift": -0.5, "PBE0-D3(BJ) zero-point energy": -11.2, "heating to 298 K": 4.7}, "PBE0-D3(BJ)_entropy_at_298_K_J_per_mol_K": 216, "ωB97M-V_Gibbs_energy_at_1_bar_kJ_per_mol": {"298 K": 274, "500 K": 230, "700 K": 187}, "D3(BJ)_dispersion's_part_of_PBE0's_value_kJ_per_mol": 22.1}, "the_broken_bond_in_PBE0-D3(BJ)": {"ligand": "C4H6", "binds": "by 4 of its 4 possible donor atoms", "distances_Å": {"Ru–C": [2.119, 2.124, 2.145, 2.154]}, "sum_of_those_bonds'_orders": 2.0, "ligand's_intrinsic_charge_e": -0.45, "ligand's_Bader_charge_e": -0.46, "electronic_energy_to_part_the_unrelaxed_fragments_kJ_per_mol": 552, "their_relaxation_afterwards_kJ_per_mol": {"the rest": -7, "the ligand": -189}}, "repeat_with_ωB97M-V's_structures": {"reaction": {"enthalpy_at_298_K_kJ_per_mol": {"ωB97M-V": 336.7, "PBE0-D3(BJ)": 345.6, "r²SCAN-D4": 359.5, "ωB97M(2)": 396.8}, "change_from_the_first_kJ_per_mol": {"ωB97M-V electronic energy": 0.2, "zero-point energy": -2.5}}}, "ceilings_on_the_rate": {"method": "A rough ceiling, as no path was searched: the equilibrium constant, times the rate at which the two products would rejoin if every collision of hard spheres 5 Å across did so, and at most kT/h. A barrier to rejoining, a change of spin or the need to line up makes the real rate lower, perhaps by powers of ten. It's the forward rate alone, in the high-pressure limit, so a small molecule at a reactor's pressure can be far slower, and a surface far faster. The rates aren't checked against measurements, and an error of 10 kJ/mol changes one 8-fold at 300 °C. The methods share their entropies, whose error can be tenfold too, and isn't in the spread.", "200 °C": {"log10_of_the_rate_per_s": {"ωB97M-V": -16.3, "PBE0-D3(BJ)": -17.3, "r²SCAN-D4": -18.7, "ωB97M(2)": -23.0, "CCSD(T)": -20.3}, "spread_across_methods_in_powers_of_ten": 6.7, "in_ωB97M-V": {"set_by": "the products' parting", "ΔH_kJ_per_mol": 337, "log10_of_the_prefactor_of_exp(−ΔH/RT)_per_s": 21.0}}, "300 °C": {"log10_of_the_rate_per_s": {"ωB97M-V": -9.8, "PBE0-D3(BJ)": -10.6, "r²SCAN-D4": -11.8, "ωB97M(2)": -15.3, "CCSD(T)": -13.1}, "spread_across_methods_in_powers_of_ten": 5.5, "in_ωB97M-V": {"set_by": "the products' parting", "ΔH_kJ_per_mol": 336, "log10_of_the_prefactor_of_exp(−ΔH/RT)_per_s": 20.9}}, "400 °C": {"log10_of_the_rate_per_s": {"ωB97M-V": -5.2, "PBE0-D3(BJ)": -5.9, "r²SCAN-D4": -7.0, "ωB97M(2)": -9.9, "CCSD(T)": -8.1}, "spread_across_methods_in_powers_of_ten": 4.7, "in_ωB97M-V": {"set_by": "the products' parting", "ΔH_kJ_per_mol": 335, "log10_of_the_prefactor_of_exp(−ΔH/RT)_per_s": 20.7}}}, "species": [{"species": "Ru(PhEt)(C4H6)", "name": "(butadiene)(ethylbenzene)ruthenium", "formula": "C12H16Ru", "spin": "singlet", "spins_tried": ["singlet", "triplet"], "starts_relaxed": {"by the learned potential": 46, "by DFT, until clearly higher": 7}, "in_PBE0-D3(BJ)": {"bonds_to_the_centre": [{"ligand": "PhEt", "count": 1, "binds": "by 6 of its 6 possible donor atoms", "distances_Å": {"Ru–C": [2.19, 2.191, 2.204, 2.205, 2.215, 2.229]}, "sum_of_those_bonds'_orders": 1.85, "ligand's_intrinsic_charge_e": -0.15}, {"ligand": "C4H6", "count": 1, "binds": "by 4 of its 4 possible donor atoms", "distances_Å": {"Ru–C": [2.119, 2.124, 2.145, 2.154]}, "sum_of_those_bonds'_orders": 2.0, "ligand's_intrinsic_charge_e": -0.45}], "angles_degrees": {"C4H6–Ru–PhEt": [174]}, "centre's_charge_e": {"intrinsic": 0.6, "Bader": 0.64}, "dipole_moment_D": 2.2, "highest_filled_level_eV": -5.36, "orbital_gap_eV": 5.12, "zero_point_energy_kJ_per_mol": 649.6, "entropy_at_298_K_J_per_mol_K": 456, "strongest_harmonic_infrared_bands_[cm⁻¹,km/mol]": [[828, 30], [3055, 23], [3112, 34], [3124, 52], [3197, 48]], "atoms_Å": "Ru 0.000 0.000 0.000; C -0.266 3.860 0.521; C -1.505 2.998 0.361; C -1.313 1.732 -0.426; C -2.117 0.604 -0.128; C -1.938 -0.621 -0.811; C -0.998 -0.711 -1.862; C -0.184 0.402 -2.145; C -0.341 1.627 -1.448; H 0.555 3.274 0.936; H 0.064 4.281 -0.430; H -0.469 4.696 1.192; H -2.300 3.578 -0.122; H -1.889 2.724 1.347; H -2.829 0.666 0.686; H -2.537 -1.481 -0.541; H -0.846 -1.644 -2.386; H 0.603 0.312 -2.882; H 0.307 2.460 -1.675; C 2.044 -0.676 0.060; C 1.209 -1.534 0.834; C 0.450 -0.913 1.859; C 0.618 0.498 1.993; H 2.685 0.047 0.555; H 2.477 -1.094 -0.843; H 1.043 -2.576 0.586; H -0.296 -1.476 2.407; H -0.086 1.018 2.635; H 1.618 0.921 2.014"}}, {"species": "Ru(PhEt)", "name": "(ethylbenzene)ruthenium", "formula": "C8H10Ru", "spin": "triplet", "⟨S²⟩_in_ωB97M-V": 2.02, "spins_tried": ["singlet", "triplet", "quintet"], "electronic_energies_of_other_low_spins_over_this_one_kJ_per_mol": {"broken-symmetry singlet (a mixture of spins, with ⟨S²⟩ = 1.01 in ωB97M-V)": {"ωB97M-V": 30.1, "PBE0-D3(BJ)": 33.8, "r²SCAN-D4": 32.5, "ωB97M(2)": 28.7}}, "starts_relaxed": {"by the learned potential": 150, "by DFT, until clearly higher": 7}, "in_PBE0-D3(BJ)": {"bonds_to_the_centre": [{"ligand": "PhEt", "count": 1, "binds": "by 6 of its 6 possible donor atoms", "distances_Å": {"Ru–C": [2.215, 2.215, 2.222, 2.227, 2.227, 2.24]}, "sum_of_those_bonds'_orders": 2.14, "ligand's_intrinsic_charge_e": -0.39}], "centre's_charge_e": {"intrinsic": 0.39, "Bader": 0.34}, "centre's_intrinsic_spin_population": 1.85, "dipole_moment_D": 0.66, "highest_filled_level_eV": -4.7, "orbital_gap_eV": 3.06, "zero_point_energy_kJ_per_mol": 414.5, "entropy_at_298_K_J_per_mol_K": 396, "strongest_harmonic_infrared_bands_[cm⁻¹,km/mol]": [[791, 15], [845, 37], [3047, 48], [3124, 64], [3204, 18]], "atoms_Å": "Ru 0.000 0.000 0.000; C 1.121 2.036 -4.086; C 0.453 2.034 -2.715; C 0.657 0.737 -1.990; C -0.245 -0.348 -2.174; C -0.014 -1.600 -1.549; C 1.131 -1.788 -0.737; C 2.038 -0.716 -0.544; C 1.803 0.535 -1.171; H 0.963 2.986 -4.600; H 0.719 1.239 -4.715; H 2.196 1.874 -3.995; H 0.852 2.852 -2.109; H -0.619 2.220 -2.826; H -1.120 -0.210 -2.799; H -0.714 -2.413 -1.695; H 1.308 -2.742 -0.257; H 2.912 -0.851 0.081; H 2.502 1.351 -1.026"}}, {"species": "butadiene", "name": "1,3-butadiene", "formula": "C4H6", "smiles": "C=CC=C", "spin": "singlet"}], "notes_on_the_results": {"doubts": ["ωB97M-V's reaction energy is 36 kJ/mol below CCSD(T)'s 382 (both electronic), so the main value is unsure.", "The reaction energy by ωB97M(2) lies 38 kJ/mol outside the range of ωB97M-V, PBE0-D3(BJ) and r²SCAN-D4. Either side may be wrong, as where one determinant describes a species badly."]}, "run_times": ["search over shapes, conformers and spins, with the learned potential OrbMol-v2, 3 runs (10 to 29 atoms): 28 to 417 s each on 4 vCPUs (AMD EPYC).", "PBE0-D3(BJ) relaxations and vibrations, in the DFT code (29 atoms): 961 s on 16 vCPUs (AMD EPYC).", "single points in four functionals, with PBE0's charges and bond orders, in the DFT code, 2 runs (29 atoms): 237 to 582 s each on 16 vCPUs (AMD EPYC).", "PBE0-D3(BJ) relaxations and vibrations, in the DFT code (19 atoms): 1,925 s on 8 vCPUs (AMD EPYC).", "single points in four functionals, with PBE0's charges and bond orders, in the DFT code, 3 runs (19 atoms): 334 to 1,338 s each on 8 vCPUs (AMD EPYC, Intel Xeon).", "PBE0-D3(BJ) relaxations and vibrations, in the DFT code (10 atoms): 17 s on 4 vCPUs (AMD EPYC).", "single points in four functionals, with PBE0's charges and bond orders, in the DFT code, 2 runs (10 atoms): 33 to 36 s each on 4 vCPUs (AMD EPYC).", "PBE0 single points without and with spin–orbit coupling, in the DFT code, 2 runs (19 to 29 atoms): 49 to 171 s each on 8 vCPUs (AMD EPYC).", "CCSD(T) in a triple-zeta basis, and MP2 in a quadruple-zeta one, in the DFT code, 2 runs (19 to 29 atoms): 90 to 121 s each on one H200.", "PBE0 single points without and with spin–orbit coupling, in the DFT code (10 atoms): 4 s on 4 vCPUs (AMD EPYC).", "CCSD(T) in a triple-zeta basis, and MP2 in a quadruple-zeta one, in the DFT code (10 atoms): 13 s on 8 vCPUs (AMD EPYC).", "PBE0-D3(BJ) single points of the two unrelaxed fragments, in the DFT code (19 atoms): 24 s on 8 vCPUs (AMD EPYC).", "ωB97M-V relaxation and vibrations, in the DFT code (29 atoms): 401 s on 32 vCPUs (Intel Xeon).", "ωB97M-V relaxation and vibrations, in the DFT code (19 atoms): 457 s on 16 vCPUs (AMD EPYC).", "ωB97M-V relaxation and vibrations, in the DFT code (10 atoms): 81 s on 4 vCPUs (AMD EPYC)."]}